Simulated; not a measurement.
{"formula": "SmMn(SeO3)2Cl", "space_group": "P-1", "property": "orbital make-up of the electronic states", "method": {"name": "r²SCAN+U (U = 1.7 eV on Mn), with Löwdin's projections of the states", "program": "our DFT code", "known_error": "In our tests on eleven compounds of Cr to Ni, VASP's U, which acts on other orbitals than our DFT code's, gave the d states 1 to 9 points more of the valence edge, in one made the lowest empty state another band's, and moved the d states' centre up by up to 0.4 eV and the anion's p down by up to 0.6 in the five where those were compared, while another choice of orbitals often changes a share by 10 to 60% of itself."}, "notes": ["Our DFT code projects the states on free atoms' orbitals, made orthogonal by Löwdin's method, and our own script averages over energy, so counts and shares are approximate.", "A shell's centre is the mean energy of the middle 80% of its filled states, over all its element's atoms, and its marks are the means around their 10% and 90% points. Its count includes its share of the bonds, so a formally empty shell has one too.", "What a shell has below the lowest energy that is counted, as in the 2s bands of N, O and F, is left out, so its count can be short.", "Energies are from the valence-band top, and states are counted down to −12 eV. A shell may have gaps between its marks, so its centre is a mean and needn't be a level. Weight in a distant band can pull a mark far out, and the centre too.", "The U lowers the filled states of the shell that it acts on and raises the empty ones, so these figures depend on its size.", "The shares of the highest filled and the lowest empty state are means over any states that are degenerate with them. Those within 0.3 eV can differ, since a flatter band nearby can outweigh that state.", "The rest of the states lies in shells that aren't named, such as most elements' outer s, or in no orbital, as between the atoms. Most metals' empty p shells aren't projected on, so their neighbours' counts and shares take in part of that weight.", "The d shell of Sm is wide enough to take in part of the neighbours' states, so its weight in the filled states can be too high.", "These states are calculated without spin–orbit coupling, which would split Se 4p.", "The remaining notes are on the crystal's structure and ground state.", "Sm is calculated as trivalent, with its 4f electrons held in the core, so their moment and levels are left out. Its PAW file is pslibrary's, regenerated with an added f projector that was set by agreement with VASP.", "Sm's empty 4f level may really lie below the conduction band, and narrow the gap.", "In our tests on oxides of divalent Mn or Ni, the gap in r²SCAN with a U was mostly too narrow, by up to 1.8 eV.", "r²SCAN+U can choose the wrong magnetic order, or give one to a crystal that really has none."], "caution": "The crystal's structure or ground state is in some doubt; see the notes after the results.", "structure": {"cell": {"a": 7.019, "b": 7.245, "c": 8.055, "alpha": 86.63, "beta": 71.8, "gamma": 64.28}, "sites": [["Sm", "2i", 0.1812, 0.1693, 0.4682], ["Mn", "2i", 0.1962, 0.0962, 0.9793], ["Se", "2i", 0.1796, 0.5249, 0.1827], ["Se", "2i", 0.2967, 0.7389, 0.6825], ["Cl", "2i", 0.4355, 0.851, 0.169], ["O", "2i", 0.0825, 0.2762, 0.7772], ["O", "2i", 0.0916, 0.8938, 0.5997], ["O", "2i", 0.125, 0.3156, 0.1863], ["O", "2i", 0.1727, 0.8292, 0.8987], ["O", "2i", 0.1834, 0.5234, 0.3933], ["O", "2i", 0.4469, 0.8773, 0.6136]], "relaxed_in": "r²SCAN+U (U = 1.7 eV on Mn)", "starting_structure": "a measured one from the Crystallography Open Database"}, "values": {"filled_shells": {"Sm 5d": {"electrons_per_atom": 1.1, "centre_eV": -3.82, "lower_mark_eV": -6.7, "upper_mark_eV": -1.8}, "Mn 3d": {"electrons_per_atom": 5.2, "centre_eV": -2.31, "lower_mark_eV": -4.3, "upper_mark_eV": -0.4}, "Se 4p": {"electrons_per_atom": 2.1, "centre_eV": -5.44, "lower_mark_eV": -7.0, "upper_mark_eV": -1.8}, "Cl 3p": {"electrons_per_atom": 5.6, "centre_eV": -2.3, "lower_mark_eV": -3.7, "upper_mark_eV": -1.1}, "O 2p": {"electrons_per_atom": 4.9, "centre_eV": -3.38, "lower_mark_eV": -6.6, "upper_mark_eV": -1.4}}, "shares_within_0.3_eV_of_the_valence_band_top_percent": {"Mn 3d": 44, "O 2p": 37, "Cl 3p": 14, "Se 4p": 1, "Sm 5d": 1, "the rest": 4}, "shares_within_0.3_eV_of_the_conduction_band_bottom_percent": {"Se 4p": 48, "O 2p": 18, "Sm 5d": 14, "Mn 3d": 2, "the rest": 18}, "shares_of_the_highest_filled_state_percent": {"Mn 3d": 42, "O 2p": 39, "Cl 3p": 13, "Se 4p": 1, "Sm 5d": 1, "the rest": 3}, "shares_of_the_lowest_empty_state_percent": {"Se 4p": 47, "O 2p": 16, "Sm 5d": 16, "Mn 3d": 3, "the rest": 18}, "other_spins_edge_below_the_valence_band_top_eV": 0.92, "other_spins_edge_above_the_conduction_band_bottom_eV": 0.01, "top_and_bottom_have_opposite_spins": true}, "ground_state": {"method": "r²SCAN+U", "program": "our DFT code", "energy_above_hull_meV_per_atom": 0, "magnetic_order_without_4f_moments": "ferromagnetic", "kind_of_order_is_decided_in_this_method": false}, "notes_on_the_results": {"notes": ["The remaining notes are on the crystal's structure and ground state.", "The magnetic order is undecided, since the lowest states are too close to rank with confidence.", "The gap depends on the order: in r²SCAN+U and on the same k-points, another state, with opposed spins and no net moment, has a gap that is 0.06 eV wider."]}, "run_times": {"this_property": ["Our DFT code, r²SCAN+U single point with density of states (22 atoms, 80 k-points, 720-point k-mesh for the density of states, spin-polarised): 3.7 min on 16 vCPUs (AMD EPYC)."]}}